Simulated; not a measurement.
{"fragment": "HCHO", "formula": "CH2O", "face": "Ni(111)", "about": "Part of a network of reactions for the thermal atomic layer deposition of Ni on itself. The slab was cut from the crystal at rev-vdW-DF2's lattice (a = 3.497 Å), and is 6.1 Å thick, with its lowest 50% of atoms held. It's a magnet in rev-vdW-DF2, with up to 0.7 μB on an atom, and the learned potentials that proposed its structures take no spin. In rev-vdW-DF2's tests of this slab with Cl, CO and an adatom, a finer k-mesh than the energies' moved an energy of adsorption by up to 0.01 eV (0.8%), a wider cell (where the site was the same) by 0.007 eV (0.4%), and more held layers by 0.01 eV (0.6%), where the percentages are of those energies' mean size. r²SCAN+rVV10 makes the clean slab a stronger magnet than rev-vdW-DF2 does (0.81 μB an atom against 0.65), and can stand apart on it: counted from CH₄ and H₂, it puts a C atom 0.48 eV higher, against at most 0.13 on the pure metals without spin.", "method": "Plane-wave PAW DFT. rev-vdW-DF2 made the structures and vibrations, from starts that learned potentials proposed, and r²SCAN+rVV10, optB88-vdW and RPBE are single points on those structures. optB88-vdW is close kin to rev-vdW-DF2, so their agreement shows little, and RPBE has no dispersion, so it binds large fragments too weakly. A star marks what is adsorbed. Each fragment is alone in its cell on a clean face, where a film that grows is crowded and rough. Energies are electronic, with no zero-point energy unless they say so. The slab is Ni64, with its lowest 32 atoms held, in a cell of 0.85 nm² by 22.5 Å, with a dipole correction. Its k-mesh is 2×2 shifted for structures and 3×3 shifted for energies, which are extrapolated from a Gaussian smearing of 0.2 eV. Each energy had a search for lower electronic states. rev-vdW-DF2's also tested for a magnet, and the other methods have spin only where it found one. Free molecules and solids were relaxed in rev-vdW-DF2 too, in cells and meshes of their own, and each method has one cutoff for them and the slab. Atoms count as bonded within 1.22 times the sum of their covalent radii plus 0.1 Å, and hollows of different stacking aren't told apart. Wavenumbers are with the slab held still, so by the reduced mass the stretch of a bond to one of its atoms is too low, by up to about half where that atom is much the lighter.", "search": "The learned potential PET-MAD relaxed 40 starts, which were made by docking it at random sites. It then tried 16 changes to the lowest. Another learned potential relaxed 96 more starts. DFT relaxed 5 of the proposed structures.", "known_errors": ["Against 9 binding energies of H, O and small molecules on Ru, Rh and Ir, derived from measurements, the mean absolute error was 0.33 eV (29% of the mean size) in rev-vdW-DF2, 0.49 (43%) in r²SCAN+rVV10, 0.33 (29%) in optB88-vdW and 0.29 (25%) in RPBE. In rev-vdW-DF2, all of them were too strong. RPBE's error is mostly that of NH₃ and two alkanes, which it binds too weakly or not at all. In rev-vdW-DF2, 7 differences between them of over 0.2 eV (0.61 on average) were 25% off, and 100% had the right sign. So rev-vdW-DF2 missed our pass mark (0.2 eV and 25%, with differences under 50% off and 85% right in sign). Trends between faces are barely tested. No measured case had a halogen, a precursor or a large ligand, or was on Mo or a compound.", "A random 75 early fragments were searched again, about three times as hard and from another seed. In rev-vdW-DF2 that found a state over 0.1 eV lower (3% of a mean formation energy) in 6 of them, by at most 0.8 eV. The larger ones among them had had about 50 to 65 starts on PET-MAD, where later ones have 112."], "adsorption_energy_eV": {"reaction": "HCHO(g) → HCHO*", "rev-vdW-DF2": -1.02, "r²SCAN+rVV10": -1.3, "optB88-vdW": -1.02, "RPBE": -0.23, "range": "1.07 eV, 120% of their mean size (0.28 eV without RPBE)", "signs": "agree"}, "formation_energy_eV": {"reaction": "CH4(g) + H2O(g) → HCHO* + 2 H2(g)", "rev-vdW-DF2": 1.32, "r²SCAN+rVV10": 1.31, "optB88-vdW": 1.25, "RPBE": 2.14, "range": "0.89 eV, 59% of their mean size (0.07 eV without RPBE)", "signs": "agree"}, "desorption": {"about": "Whole, by detailed balance with an ideal gas, assuming that every collision sticks with no barrier, on 15 sites a nm². It may react sooner. The adsorbate's atoms vibrate harmonically on a rigid slab, with imaginary modes and those under 50 cm⁻¹ raised to that, which understates the entropy of what is loosely bound.", "°C": [200, 300, 400], "rev-vdW-DF2_zero_point_change_on_adsorbing_eV": 0.07, "free_energy_of_adsorption_at_10_Pa_eV": {"rev-vdW-DF2": [0.27, 0.52, 0.78], "r²SCAN+rVV10": [-0.02, 0.24, 0.49], "optB88-vdW": [0.27, 0.52, 0.78]}, "log10_rate_constant_per_s": {"rev-vdW-DF2": [7.0, 8.7, 9.9], "r²SCAN+rVV10": [4.0, 6.2, 7.8], "optB88-vdW": [7.0, 8.7, 9.9], "range": [3.0, 2.5, 2.1]}, "unbound_at_this_structure_or_too_weakly_bound_for_a_rate_in": ["RPBE"]}, "in_rev-vdW-DF2": {"bonded": "C to 1 Ni; O to 2 Ni", "bonds_to_the_slab_Å": {"C1–Ni(s)": [1.95], "O4–Ni(s)": [1.97, 1.97]}, "own_bonds_Å": {"C1–H2": 1.1, "C1–H3": 1.1, "C1–O4": 1.38}, "bader_charge_e": -0.49, "bader_charges_e": {"C1": 0.41, "H2": 0.04, "H3": 0.04, "O4": -0.99}, "work_function_eV": {"clean": 5.33, "with_it": 5.04}, "d_band_centre_of_the_bonded_atoms_when_clean_eV": -1.46, "moment_of_the_cell_μB": {"clean": 41.45, "with_it": 40.96}, "largest_move_of_a_slab_atom_Å": 0.1, "wavenumbers_cm-1": "141 153 263 355 445 597 895 1096 1132 1416 2911 2996", "poses_and_their_eV_above_it_on_the_structures_mesh": [["C to 1 Ni; O to 2 Ni", 0.0], ["C to 3 Ni; O to 1 Ni", 0.14], ["C to 2 Ni; O to 2 Ni", 0.15]], "structure_Å": "C1 0.00 0.00 1.92; H2 -0.93 -0.32 2.42; H3 0.92 -0.33 2.43; O4 0.00 1.34 1.60; Ni(s) 0.01 -0.64 0.08; Ni(s) -1.24 1.60 0.09; Ni(s) 1.25 1.60 0.09"}, "run_times": ["a search for a fragment's poses with the learned potential PET-MAD (68 atoms): 89 s on 16 vCPUs (Intel Xeon).", "relaxations with a learned potential, and not DFT (68 atoms): 7 s on one shared H100.", "rev-vdW-DF2 relaxation of a slab, 6 runs (64 to 68 atoms): 78 to 352 s each on 16 vCPUs (AMD EPYC, Intel Xeon).", "rev-vdW-DF2 single point on a slab, with a search for lower electronic states, 3 runs (64 to 68 atoms): 145 to 304 s each on 16 vCPUs (AMD EPYC, Intel Xeon).", "r²SCAN+rVV10 single point on a slab, with a search for lower electronic states, 2 runs (64 to 68 atoms): 550 to 804 s each on 16 vCPUs (Intel Xeon).", "optB88-vdW single point on a slab, with a search for lower electronic states, 2 runs (64 to 68 atoms): 158 to 314 s each on 16 vCPUs (AMD EPYC, Intel Xeon).", "RPBE single point on a slab, with a search for lower electronic states, 2 runs (64 to 68 atoms): 120 to 316 s each on 16 vCPUs (AMD EPYC, Intel Xeon).", "rev-vdW-DF2 force constants of an adsorbate by finite differences in the DFT code (68 atoms): 1,153 s on 16 vCPUs (Intel Xeon)."]}